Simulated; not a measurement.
{"formula": "RbRh3S5", "space_group": "C2/m", "property": "band gap", "method": {"name": "HSE06, without phonons or spin–orbit coupling, but for the values that name the coupling", "program": "dft", "known_error": "In our tests on 13 compounds of Ru, Rh or Os without moments, to which it gave under 2.3 eV, HSE06's gap was always wider than the measured one, by 0.35 eV on average."}, "notes": ["HSE06's band edges were sought on its k-mesh, at points where the ground state's bands lie at or near their edges, and where its own levels pointed to a narrower gap. So a place that symmetry doesn't fix is usually taken from those bands, and is only rough.", "Coordinates of k are in the reciprocal axes of the conventional cell."], "structure": {"cell": {"a": 19.154, "b": 3.554, "c": 12.262, "beta": 123.3}, "sites": [["Rb", "4i", 0.2471, 0, 0.3301], ["Rh", "2a", 0, 0, 0], ["Rh", "2c", 0, 0, 0.5], ["Rh", "4i", 0.3383, 0, 0.1141], ["Rh", "4i", 0.4812, 0, 0.7286], ["S", "4i", 0.0701, 0, 0.8888], ["S", "4i", 0.0898, 0, 0.4156], ["S", "4i", 0.2424, 0, 0.8893], ["S", "4i", 0.4198, 0, 0.8524], ["S", "4i", 0.4314, 0, 0.3517]], "relaxed_in": "r²SCAN", "starting_structure": "a guess, made by putting other elements into another crystal's structure, and relaxing or resizing it with learned potentials"}, "values": {"band_gap_eV": 1.16, "gap_type": "indirect", "valence_top_at": "near k = (0.24, 0.12, −0.58)", "conduction_bottom_at": "near k = (0, 0.38, 0.49)", "least_direct_gap_eV": 1.55, "least_direct_gap_at": "near k = (0, 0.17, 0)", "band_gap_with_spin_orbit_eV": 1.16}, "ground_state": {"method": "r²SCAN", "program": "dft", "energy_above_hull_meV_per_atom": 0, "band_gap_eV": 0.36, "magnetic_order": "none"}, "notes_on_the_results": {"notes": ["Spin–orbit coupling doesn't change the gap in r²SCAN on this structure, and so is taken not to change HSE06's."]}, "run_times": {"this_property": ["HSE06 single point with band energies, 2 runs (18 atoms, 48 k-points): 22 s (bands at 1 k-point) and 33 s (bands at 8 k-points) on 16 vCPUs (AMD EPYC).", "r²SCAN+SOC single point with band energies (18 atoms, 48 k-points, with a search for the band edges over many further k-points): 57 s on 16 vCPUs (Intel Xeon).", "Together these used 30 vCPU-minutes.", "Of these, the runs added for a study of the band edges with spin–orbit coupling (methods run: r²SCAN+SOC) used 15 vCPU-minutes.", "A calculation may also rest on runs that weren't added for it."]}}